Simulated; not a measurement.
{"material": "amorphous SiO₂/largely crystalline HfO₂ with an oxide layer of Ac, at 3.6×10¹⁴ cations/cm²", "family": "thinner and thicker dipole layers between amorphous silica and largely crystalline hafnia", "design": {"dopant": "Ac", "codopant": null, "share": 50, "cations": 4}, "added_cations_1e14_per_cm2": {"Ac": 3.63}, "method": "Learned potentials made this structure. NEP89 quenched the two films, and PET-MAD relaxed them, and then, with every mass set to 25 u, melted the middle of the stack at 5000 K, held it at 3200 K for 4.5 ps, cooled it to 1400 K in 9 ps and then to 100 K, and relaxed it. r²SCAN at 500 eV (PAW, Γ point, dipole correction) then relaxed it for up to 12 steps, towards 0.12 eV/Å. Atoms tagged 0 stayed where the potentials put them, and those tagged 2 moved as one body. The undoped stacks' and crystalline oxides' values were calculated beforehand in the DFT code, with the same PAW files. A threshold shift is the vacuum step of a blank, which is the same stack with a layer of HfO₂, less this stack's. The blank's layer has as many cations as this one. What HSE06 adds to the blank is taken from a blank with eight. No cell was tested for whether bonds still join the silica to the hafnia.", "check_against_measurements": "At this dose the method failed its check. With La, Al and Y, mean shifts from the blank were 0.165 V off, where predicting no shift gives 0.166, though the three came out in the measured order. From the stack with no layer, which wasn't the check's zero, they were 0.05 V off. The measured values were interpolated or scaled from other doses, and the other elements and quantities are unchecked at this one. No measured shift was compared for Ac.", "limits": "There is no silicon channel, gate metal or fixed charge, and the layer was put at the interface by hand. The potentials have no explicit long-range electrostatics. PET-MAD's energies favour large dipoles more than r²SCAN's do, so it probably exaggerates differences between layers. The slab's free faces can set its gap. The melt's height is fixed by an assumed volume for each oxide, which the added thickness mostly repeats.", "note": "This is one small glass. Its step scatters from glass to glass by 0.6 to 1.2 V, depending on the layer, so only the mean of many is a prediction. A state's shares are as the DFT code divides it among the atoms, and another division would give other shares.", "zero_of_the_shifts": "The blank only adds HfO₂ to HfO₂, which should shift nothing, yet its vacuum step lies 0.21 ± 0.05 V from that of the stack with no layer, for an unknown cause. So the zero of these shifts is unsure by about that much, and those from the blank were mostly more negative than the measured ones.", "threshold_shift_of_all_cells_V": {"mean": -0.321, "standard_error": 0.074, "cells": 128, "mean_from_the_stack_with_no_layer": -0.108}, "r2SCAN": {"vacuum_step_hafnia_less_silica_eV": -1.103, "slab_gap_eV": 3.881, "highest_filled_state_shares": {"O": 0.94, "Si": 0.02, "Hf": 0.0, "Ac": 0.03}, "lowest_empty_state_shares": {"O": 0.42, "Si": 0.0, "Hf": 0.57, "Ac": 0.01}, "threshold_shift_V": -0.535, "largest_force_left_eV_per_angstrom": 0.112, "dopants": {"Ac": {"effective_coordination_number": 5.78, "oxygen_bond_angstrom": 2.542, "share_of_its_oxygens_on_Si": 0.59, "share_of_its_oxygens_on_Hf": 0.59}}, "Si_O_Si_bridges": 43, "oxygens_on_one_Si": 10, "O_O_bonds": 0}, "HSE06_on_that_structure": {"vacuum_step_hafnia_less_silica_eV": -1.21, "slab_gap_eV": 4.923}, "structure_from_the_learned_potentials": {"cell_angstrom": [10.5, 10.5, 28.0], "elements": "O O Si O Si O Si O O O O Si O Si O O Si O O O O O O Si O O O O Si O O O Si Si Si O O Si O O Si O Si O O Si Si O O Si O Si Si O Si Si O O O O O O O O O O O Si O O Si Si O O Hf Hf O O O Hf Hf O O O O Hf Hf O Hf O Hf Hf O O O O O O O Hf Hf O O O O O O O O O Hf Hf O O O Hf Hf O O Hf O Hf O O O O Hf O Hf Hf O Hf Hf O O O O O Hf O Hf O O O Ac O O O O Ac Ac O Ac O", "tags": "0000110011101101010100000011000010000101101100111010111101000110010010101112212211121221222121112122111121111221121212222122211122211222121212211111111111", "positions_angstrom": [[2.664, 7.051, 7.404], [5.564, 3.476, 7.876], [6.219, 0.589, 6.906], [2.446, 10.055, 8.816], [5.849, 3.512, 11.1], [7.521, 0.49, 13.329], [6.163, 3.412, 6.375], [1.375, 8.033, 5.371], [5.94, 8.634, 14.403], [6.878, 6.861, 10.051], [4.141, 0.361, 15.24], [8.824, 4.387, 7.193], [5.773, 5.086, 11.525], [6.445, 0.85, 12.196], [7.292, 1.156, 8.018], [0.296, 10.186, 10.113], [5.41, 6.345, 5.882], [4.244, 6.824, 9.855], [6.736, 7.254, 5.572], [1.307, 7.841, 9.874], [0.376, 8.959, 7.623], [8.032, 5.595, 7.873], [9.531, 3.603, 8.433], [0.558, 3.048, 8.455], [3.46, 4.846, 8.454], [6.916, 9.828, 6.171], [6.863, 0.595, 10.636], [7.037, 3.113, 10.048], [0.179, 8.973, 6.024], [4.008, 6.889, 5.188], [3.392, 2.081, 8.476], [5.607, 4.732, 5.558], [10.385, 6.586, 13.805], [7.649, 8.38, 6.363], [3.836, 6.4, 8.331], [9.908, 4.815, 6.052], [5.872, 1.86, 5.908], [2.987, 10.427, 14.164], [5.21, 6.528, 7.48], [0.277, 7.306, 12.267], [0.002, 1.226, 10.532], [7.77, 8.082, 7.973], [5.52, 6.578, 10.856], [9.438, 6.853, 9.851], [9.162, 8.438, 5.725], [3.307, 0.58, 7.853], [8.078, 6.828, 8.96], [3.056, 4.177, 14.117], [1.119, 6.812, 14.923], [0.934, 4.253, 5.947], [5.935, 2.423, 12.305], [4.21, 3.451, 8.739], [7.537, 1.616, 9.566], [5.23, 10.285, 12.353], [1.089, 9.218, 9.06], [5.071, 8.857, 13.09], [0.987, 2.714, 5.325], [4.435, 3.322, 10.338], [1.383, 4.032, 7.476], [1.86, 5.415, 5.314], [4.829, 0.07, 7.602], [0.946, 2.517, 9.968], [9.087, 1.524, 9.878], [2.594, 0.757, 6.398], [7.766, 3.491, 6.394], [0.085, 1.371, 12.116], [0.278, 0.039, 5.518], [2.464, 6.873, 5.784], [5.212, 7.546, 12.124], [0.528, 1.597, 7.707], [0.381, 6.745, 10.69], [1.073, 1.298, 6.177], [1.806, 2.259, 16.09], [9.398, 0.023, 15.498], [8.938, 5.412, 18.657], [2.444, 8.761, 22.392], [0.974, 8.764, 20.998], [2.213, 3.378, 18.827], [8.944, 8.772, 20.791], [2.446, 1.759, 22.391], [1.097, 6.977, 17.22], [10.173, 0.06, 19.224], [2.806, 7.993, 16.644], [1.298, 0.012, 22.812], [7.84, 7.3, 18.538], [2.445, 5.257, 22.389], [10.362, 3.51, 21.276], [2.399, 6.998, 18.848], [7.699, 5.262, 22.376], [3.743, 7.01, 22.762], [5.108, 7.011, 21.286], [3.365, 1.523, 18.725], [3.742, 0.01, 22.767], [10.206, 5.29, 17.111], [7.275, 5.027, 17.599], [2.215, 5.149, 16.96], [8.945, 1.761, 20.794], [0.099, 8.783, 17.2], [0.977, 5.26, 20.993], [5.106, 0.011, 21.288], [3.438, 5.187, 18.677], [5.351, 8.615, 17.198], [2.315, 10.449, 18.008], [10.32, 5.001, 13.545], [3.69, 8.765, 20.806], [1.0, 5.284, 10.748], [5.57, 3.128, 15.282], [4.91, 3.691, 19.116], [9.205, 7.573, 14.252], [6.22, 8.762, 20.992], [5.109, 3.51, 21.286], [3.652, 2.481, 15.08], [9.827, 3.547, 19.067], [6.222, 1.759, 20.999], [10.178, 1.842, 17.263], [10.364, 7.012, 21.274], [3.619, 8.764, 18.402], [8.995, 7.014, 22.744], [6.552, 0.009, 22.81], [7.697, 8.763, 22.378], [8.948, 5.263, 20.791], [0.855, 3.559, 17.367], [1.298, 3.511, 22.812], [8.994, 0.014, 22.754], [3.694, 1.758, 20.805], [10.265, 6.974, 19.097], [9.198, 8.843, 18.693], [7.929, 10.215, 18.034], [7.7, 1.76, 22.382], [10.36, 0.014, 21.279], [3.742, 3.507, 22.762], [6.126, 6.867, 17.665], [8.803, 1.548, 18.666], [6.222, 5.262, 20.992], [6.553, 3.515, 22.807], [1.301, 7.009, 22.807], [4.902, 6.913, 19.167], [8.993, 3.513, 22.747], [0.628, 0.19, 16.478], [3.694, 5.257, 20.805], [5.879, 3.522, 17.202], [0.976, 1.762, 20.997], [6.554, 7.013, 22.805], [4.771, 5.452, 16.98], [3.456, 6.428, 14.868], [2.874, 1.396, 13.431], [4.257, 2.197, 17.134], [3.449, 8.963, 13.5], [4.665, 0.011, 19.143], [6.622, 10.497, 15.87], [1.327, 3.611, 12.443], [7.259, 2.182, 17.594], [9.67, 9.743, 13.354], [1.481, 10.124, 14.735]]}, "structure_after_r2SCAN": {"cell_angstrom": [10.5, 10.5, 28.0], "elements": "O O Si O Si O Si O O O O Si O Si O O Si O O O O O O Si O O O O Si O O O Si Si Si O O Si O O Si O Si O O Si Si O O Si O Si Si O Si Si O O O O O O O O O O O Si O O Si Si O O Hf Hf O O O Hf Hf O O O O Hf Hf O Hf O Hf Hf O O O O O O O Hf Hf O O O O O O O O O Hf Hf O O O Hf Hf O O Hf O Hf O O O O Hf O Hf Hf O Hf Hf O O O O O Hf O Hf O O O Ac O O O O Ac Ac O Ac O", "tags": "0000110011101101010100000011000010000101101100111010111101000110010010101112212211121221222121112122111121111221121212222122211122211222121212211111111111", "positions_angstrom": [[2.664, 7.051, 7.404], [5.564, 3.476, 7.876], [6.219, 0.589, 6.906], [2.446, 10.055, 8.816], [5.861, 3.559, 11.078], [7.408, 0.49, 13.254], [6.163, 3.412, 6.375], [1.375, 8.033, 5.371], [5.678, 8.713, 14.363], [6.86, 6.911, 10.053], [3.964, 0.531, 15.064], [8.824, 4.387, 7.193], [5.765, 5.129, 11.494], [6.374, 0.884, 12.11], [7.292, 1.156, 8.018], [0.281, 10.179, 10.103], [5.41, 6.345, 5.882], [4.226, 6.842, 9.839], [6.736, 7.254, 5.572], [1.303, 7.841, 9.86], [0.376, 8.959, 7.623], [8.032, 5.595, 7.873], [9.531, 3.603, 8.433], [0.558, 3.048, 8.455], [3.46, 4.846, 8.454], [6.916, 9.828, 6.171], [6.828, 0.631, 10.569], [7.064, 3.16, 10.032], [0.179, 8.973, 6.024], [4.008, 6.889, 5.188], [3.392, 2.081, 8.476], [5.607, 4.732, 5.558], [10.208, 6.632, 13.728], [7.649, 8.38, 6.363], [3.836, 6.4, 8.331], [9.908, 4.815, 6.052], [5.872, 1.86, 5.908], [2.838, 10.601, 13.959], [5.21, 6.528, 7.48], [0.168, 7.318, 12.194], [-0.024, 1.222, 10.5], [7.77, 8.082, 7.973], [5.498, 6.621, 10.85], [9.416, 6.886, 9.799], [9.162, 8.438, 5.725], [3.307, 0.58, 7.853], [8.048, 6.83, 8.954], [2.962, 4.345, 13.939], [0.93, 7.037, 14.798], [0.934, 4.253, 5.947], [5.929, 2.461, 12.266], [4.21, 3.451, 8.739], [7.536, 1.656, 9.543], [5.138, 10.347, 12.208], [1.089, 9.219, 9.061], [4.922, 8.955, 12.992], [0.987, 2.714, 5.325], [4.454, 3.333, 10.322], [1.383, 4.032, 7.476], [1.86, 5.415, 5.314], [4.829, 0.07, 7.602], [0.939, 2.498, 9.953], [9.085, 1.508, 9.801], [2.594, 0.757, 6.398], [7.766, 3.491, 6.394], [-0.035, 1.38, 12.074], [0.278, 0.039, 5.518], [2.464, 6.873, 5.784], [5.114, 7.596, 12.088], [0.528, 1.597, 7.707], [0.338, 6.755, 10.644], [1.073, 1.298, 6.177], [1.639, 2.497, 15.831], [9.264, 0.204, 15.344], [8.773, 5.689, 18.398], [2.249, 9.041, 22.146], [0.779, 9.044, 20.752], [2.028, 3.633, 18.587], [8.75, 9.052, 20.545], [2.251, 2.039, 22.145], [0.935, 7.246, 16.988], [10.021, 0.344, 18.987], [2.655, 8.257, 16.428], [1.104, 0.292, 22.566], [7.698, 7.586, 18.206], [2.25, 5.537, 22.143], [10.167, 3.79, 21.03], [2.242, 7.256, 18.627], [7.504, 5.542, 22.13], [3.548, 7.289, 22.516], [4.913, 7.291, 21.04], [3.183, 1.798, 18.488], [3.547, 0.29, 22.521], [10.041, 5.555, 16.875], [7.094, 5.287, 17.4], [2.067, 5.408, 16.742], [8.75, 2.041, 20.548], [-0.028, 9.047, 17.003], [0.782, 5.539, 20.747], [4.911, 0.291, 21.042], [3.28, 5.455, 18.425], [5.196, 8.928, 17.054], [2.15, 10.726, 17.779], [10.186, 5.045, 13.554], [3.496, 9.045, 20.56], [0.931, 5.289, 10.654], [5.49, 3.236, 15.072], [4.735, 3.95, 18.878], [8.962, 7.564, 14.092], [6.025, 9.042, 20.746], [4.914, 3.79, 21.04], [3.55, 2.656, 14.862], [9.667, 3.827, 18.837], [6.028, 2.039, 20.753], [10.002, 2.131, 17.015], [10.169, 7.291, 21.028], [3.454, 9.036, 18.16], [8.8, 7.294, 22.498], [6.357, 0.289, 22.564], [7.502, 9.042, 22.132], [8.753, 5.543, 20.545], [0.695, 3.824, 17.103], [1.103, 3.791, 22.566], [8.799, 0.294, 22.508], [3.5, 2.038, 20.559], [10.086, 7.244, 18.878], [9.045, 9.12, 18.444], [7.768, 10.503, 17.854], [7.505, 2.04, 22.136], [10.165, 0.294, 21.033], [3.548, 3.786, 22.516], [5.958, 7.154, 17.395], [8.651, 1.829, 18.43], [6.028, 5.542, 20.746], [6.358, 3.794, 22.561], [1.106, 7.288, 22.561], [4.759, 7.15, 18.921], [8.798, 3.793, 22.501], [0.476, 0.472, 16.252], [3.499, 5.537, 20.559], [5.73, 3.783, 16.962], [0.781, 2.042, 20.751], [6.359, 7.293, 22.559], [4.622, 5.707, 16.715], [3.325, 6.632, 14.665], [2.782, 1.557, 13.198], [4.076, 2.485, 16.906], [3.278, 9.135, 13.285], [4.481, 0.307, 18.926], [6.46, 10.796, 15.722], [1.166, 3.625, 12.405], [7.072, 2.44, 17.412], [9.564, 9.74, 13.237], [1.336, 10.324, 14.531]]}, "run_times": ["melt and quench of 2 cells with the learned potential PET-MAD, 64 runs (154 atoms): 1,925 to 4,629 s each on 4 vCPUs (AMD EPYC, Intel Xeon).", "r²SCAN relaxation, 128 runs (154 atoms): 229 to 1,231 s each on 16 vCPUs (AMD EPYC, Intel Xeon).", "HSE06 single point, 4 runs (154 atoms): 626 to 1,275 s each on 16 vCPUs (AMD EPYC)."]}